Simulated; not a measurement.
{"material": "CoAl on Ga₂AsP(110)", "family": "semiconductors under one contact", "design": {"semiconductor": "Ga2AsP", "face": "(110)", "contact": "CoAl"}, "name": "CoAl on Ga₂AsP(110)", "semiconductor": "Ga2AsP", "semiconductor_face": "(110)", "contact": "CoAl", "contact_structure": "CsCl type", "contact_space_group": "Pm-3m", "spin": "none, so any magnetic order is left out", "terminating_element": null, "segregated_element": null, "method": "Periodic cells of alternating semiconductor and contact, each with two interfaces and its own orientation of the contact, which takes the strain. The learned potential PET-MAD chose each cell's endings and arrangement. Our DFT code then relaxed all but the semiconductor's middle in r²SCAN (PAW, 480 eV). A barrier joins r²SCAN's Fermi level to the bulk's HSE06 band edges through the electrostatic potential in that middle, with spin–orbit coupling in the valence edge. It and the interface energy are means of the cell's two interfaces. The interface energy is against the bulk semiconductor and the strained contact, whose strain energy is the learned potential's, at the chemical potentials given, which are in the middle of any range that is left free, and against the pure element for any added atoms. That with no reservoir has each cell at the potentials that favour it least, of those that the two crystals allow with the difference between the two mixed elements held as given. A relaxation has settled once its forces are under 0.12 eV/Å and the next step promises under 0.03 eV, or once they are under 0.35 eV/Å and two steps have gained under 0.03 eV.", "check_against_measurements": {"summary": "The calculated electron barriers were compared with 84 published values, for cleanly laid metals and a few silicides on 16 semiconductors, and their difference between two semiconductors under one contact was 0.42 eV off (root mean square), or 0.38 eV without two partly finished cases. Diamond, SiC, GaN and ZnO were then set aside, as their barriers had been 0.6 to 1.2 eV off in separate checks of changing the contact, and on the other eleven it was 0.30 eV off, against 0.58 eV for predicting none, with barriers that were 0.16 eV too low on average, and nearly 0.4 eV on ZnS, ZnTe and CdTe. The difference between two contacts on one III–V crystal was worse than predicting none, and so was that between two nitrides or other such compounds on Si or Ge. On Ge, counting a later comparison, six of the seven contacts that were calculated under 0.35 eV measure 0.49 to 0.60. The ordered alloys, InAs, GaSb, AlSb, AlP, BP, BAs, BeTe, CdSe, the polar faces of CdS, compound contacts on any of these but Si and Ge, hole barriers, interface energies and the effect of changing the face are unchecked.", "properties": {"electron barrier": {"bar": "missed, with an error in a change of 0.42 eV, against a bar of 0.40 and 1.50 for predicting no change, once two partly finished cases are counted", "least_change_taken_as_resolved": "0.45 eV"}}, "failed": {"a barrier's change between two contacts on one III–V crystal": "an error in a change of 0.22 eV, against a bar of 0.40 and 0.17 for predicting no change", "a barrier's change between two nitrides or other such compounds on Si or Ge": "an error in a change of 0.36 eV, against a bar of 0.40 and 0.26 for predicting no change"}}, "notes": ["arsenic's chemical potential is against its layers as r²SCAN relaxed them, which lie much further apart than in grey arsenic", "every interface is clean and at 0 K; the search lets the outer 3 to 4 Å of each crystal mix, which for a reactive metal can take up most or all of the contact, as that may be only 11 Å thick", "the search is short and can miss the lowest arrangement, and the barriers have no image lowering or band bending", "the k-mesh is shifted to leave out the zone's centre, so states at a band's very edge aren't sampled; a negative barrier means that the Fermi level lies in the band, and its size is rough", "VASP supplied the band edges' small steps from the k-mesh to the true extrema, and the spin–orbit shift", "the two mixed elements' chemical potentials differ as the energies of formation of GaAs and GaP do, or as nearly as the contact allows", "Ga₂AsP is an ordered crystal, which stands for the alloy with equal parts"], "electron_barrier_eV": 0.89, "hole_barrier_eV": 0.92, "hse06_band_gap_eV": 1.81, "interface_energy_J_per_m2": 1.51, "interface_energy_with_no_reservoir_J_per_m2": 1.71, "values_are": "means over the cells", "cells_without_a_result": 0, "barrier_standard_error_eV": 0.08, "barrier_standard_error_is": "from these cells' scatter", "chemical_potentials_against_the_elements_eV": {"Ga": -0.44, "As": -0.44, "P": -0.59, "Co": -0.54, "Al": -0.54}, "cells": [{"contact_face": "(110)", "contact_strains_percent": [-1.5, -1.6], "area_angstrom2": 43.7, "formula": "Al29As14Co29Ga29P16", "electron_barrier_eV": 0.83, "hole_barrier_eV": 0.97, "interface_energy_J_per_m2": 1.34, "k_mesh": [4, 4, 1], "largest_force_eV_per_angstrom": 0.047, "relaxation_settled": true, "thickest_mixed_layer_angstrom": 0.2, "contact_atoms": 58, "contact_atoms_over_3.6_angstrom_from_the_semiconductors": 40, "structure_from_the_learned_potential": {"lattice_angstrom": [[3.93, 5.561, 0.0], [-3.93, 5.561, 0.0], [1.554, -0.019, 42.953]], "species": ["Al", "Al", "Al", "Al", "Co", "Co", "Co", "Co", "Al", "Al", "Al", "Al", "Co", "Co", "Co", "Co", "P", "P", "Al", "Ga", "Ga", "Ga", "As", "As", "P", "P", "Ga", "Ga", "Ga", "Ga", "As", "As", "Ga", "P", "Ga", "P", "As", "Ga", "As", "Ga", "Ga", "P", "Ga", "P", "As", "Ga", "As", "Ga", "Ga", "P", "Ga", "P", "As", "Ga", "As", "Ga", "Ga", "P", "Ga", "P", "As", "As", "Ga", "Ga", "Ga", "Ga", "P", "P", "Ga", "As", "As", "Ga", "Ga", "Ga", "Co", "P", "P", "Co", "Co", "Co", "Co", "Al", "Al", "Al", "Al", "Co", "Co", "Co", "Co", "Al", "Al", "Al", "Al", "Al", "Al", "Al", "Al", "Co", "Co", "Co", "Co", "Al", "Al", "Al", "Al", "Co", "Co", "Co", "Co", "Al", "Al", "Al", "Al", "Co", "Co", "Co", "Co"], "cartesian_positions_angstrom": [[-2.794, 7.426, -17.398], [1.136, 7.427, -17.397], [1.138, 4.643, -17.392], [-2.792, 4.642, -17.386], [-0.829, 8.815, -17.396], [3.103, 6.034, -17.394], [-0.827, 6.034, -17.392], [-0.828, 3.254, -17.394], [-0.808, 10.203, -15.4], [-0.814, 4.642, -15.393], [-0.835, 7.428, -15.384], [-0.835, 1.863, -15.383], [1.154, 6.048, -15.343], [-2.776, 6.066, -15.338], [1.148, 3.238, -15.324], [1.147, 8.781, -15.313], [0.931, 1.857, -13.546], [0.929, 7.367, -13.541], [1.266, 4.717, -13.36], [-2.658, 4.724, -13.348], [-1.167, 7.709, -12.014], [-1.177, 2.135, -12.008], [-0.635, 10.095, -11.887], [-0.624, 4.508, -11.876], [-1.975, 6.962, -9.838], [1.954, 6.955, -9.828], [-0.051, 11.169, -9.758], [-0.058, 5.608, -9.753], [-1.958, 8.299, -7.88], [1.972, 8.295, -7.876], [0.013, 9.711, -7.84], [0.01, 4.149, -7.838], [0.002, 0.051, -5.888], [-1.964, 6.953, -5.908], [0.001, 5.612, -5.887], [1.966, 6.951, -5.905], [0.0, 9.732, -3.931], [-1.965, 8.293, -3.931], [0.0, 4.171, -3.931], [1.965, 8.293, -3.931], [0.0, 0.049, -1.965], [-1.965, 6.951, -1.965], [0.0, 5.61, -1.965], [1.965, 6.951, -1.965], [0.0, 9.732, 0.0], [-1.965, 8.293, 0.0], [0.0, 4.171, 0.0], [1.965, 8.293, 0.0], [0.0, 0.049, 1.965], [-1.965, 6.951, 1.965], [0.0, 5.61, 1.965], [1.965, 6.951, 1.965], [0.0, 9.732, 3.931], [-1.965, 8.293, 3.931], [0.0, 4.171, 3.931], [1.965, 8.293, 3.931], [-0.009, 0.048, 5.885], [-1.969, 6.937, 5.886], [0.0, 5.603, 5.893], [1.959, 6.954, 5.921], [-0.022, 9.71, 7.84], [-0.01, 4.141, 7.858], [-1.973, 8.286, 7.829], [1.948, 8.294, 7.902], [0.018, 11.156, 9.761], [0.076, 5.601, 9.775], [-1.936, 6.919, 9.75], [1.971, 6.991, 9.9], [1.184, 2.165, 11.809], [0.462, 10.051, 11.899], [0.521, 4.505, 11.939], [1.087, 7.654, 12.117], [2.537, 4.6, 13.478], [-1.315, 4.566, 13.491], [-3.156, 6.224, 13.579], [-1.14, 7.396, 13.7], [2.83, 7.408, 13.736], [2.694, 6.021, 15.454], [-1.256, 6.039, 15.465], [-1.237, 8.778, 15.482], [-1.252, 3.208, 15.497], [0.732, 7.393, 15.518], [0.717, 10.171, 15.524], [0.711, 4.624, 15.547], [0.731, 1.894, 15.602], [0.722, 6.014, 17.524], [0.725, 8.793, 17.536], [-3.207, 6.012, 17.556], [0.724, 3.244, 17.559], [2.693, 4.624, 17.537], [-1.248, 4.626, 17.538], [-1.24, 7.407, 17.544], [2.689, 7.403, 17.547], [0.724, 7.407, 19.542], [0.724, 10.184, 19.546], [0.724, 1.844, 19.55], [0.724, 4.628, 19.548], [-1.241, 8.797, 19.55], [2.687, 6.015, 19.548], [-1.241, 3.236, 19.551], [-1.24, 6.015, 19.548], [-1.241, 7.405, 21.551], [2.689, 4.625, 21.551], [2.688, 7.406, 21.551], [-1.241, 4.625, 21.551], [0.724, 3.234, 21.553], [0.724, 6.016, 21.55], [0.724, 8.796, 21.551], [-3.206, 6.015, 21.551], [0.724, 1.844, 23.556], [0.724, 4.625, 23.557], [0.724, 7.405, 23.556], [0.725, 10.186, 23.556], [-1.241, 3.235, 23.552], [-1.241, 6.014, 23.552], [-1.241, 8.796, 23.551], [2.69, 6.015, 23.551]]}, "structure_relaxed_in_r2scan": {"lattice_angstrom": [[3.93, 5.561, 0.0], [-3.93, 5.561, 0.0], [1.554, -0.013, 42.962]], "species": ["Al", "Al", "Al", "Al", "Co", "Co", "Co", "Co", "Al", "Al", "Al", "Al", "Co", "Co", "Co", "Co", "P", "P", "Al", "Ga", "Ga", "Ga", "As", "As", "P", "P", "Ga", "Ga", "Ga", "Ga", "As", "As", "Ga", "P", "Ga", "P", "As", "Ga", "As", "Ga", "Ga", "P", "Ga", "P", "As", "Ga", "As", "Ga", "Ga", "P", "Ga", "P", "As", "Ga", "As", "Ga", "Ga", "P", "Ga", "P", "As", "As", "Ga", "Ga", "Ga", "Ga", "P", "P", "Ga", "As", "As", "Ga", "Ga", "Ga", "Co", "P", "P", "Co", "Co", "Co", "Co", "Al", "Al", "Al", "Al", "Co", "Co", "Co", "Co", "Al", "Al", "Al", "Al", "Al", "Al", "Al", "Al", "Co", "Co", "Co", "Co", "Al", "Al", "Al", "Al", "Co", "Co", "Co", "Co", "Al", "Al", "Al", "Al", "Co", "Co", "Co", "Co"], "cartesian_positions_angstrom": [[-2.799, 7.424, -17.383], [1.131, 7.425, -17.383], [1.134, 4.641, -17.374], [-2.795, 4.641, -17.365], [-0.833, 8.811, -17.385], [3.098, 6.035, -17.385], [-0.832, 6.034, -17.384], [-0.834, 3.249, -17.383], [-0.81, 10.201, -15.401], [-0.814, 4.639, -15.394], [-0.838, 7.425, -15.378], [-0.838, 1.86, -15.376], [1.149, 6.051, -15.328], [-2.779, 6.07, -15.319], [1.15, 3.234, -15.305], [1.149, 8.772, -15.293], [0.912, 1.865, -13.54], [0.909, 7.367, -13.535], [1.28, 4.717, -13.358], [-2.638, 4.717, -13.353], [-1.17, 7.696, -12.008], [-1.175, 2.115, -12.003], [-0.608, 10.083, -11.885], [-0.604, 4.491, -11.869], [-1.975, 6.97, -9.822], [1.953, 6.958, -9.814], [-0.049, 11.175, -9.761], [-0.059, 5.611, -9.76], [-1.958, 8.299, -7.867], [1.972, 8.293, -7.864], [0.013, 9.718, -7.837], [0.009, 4.157, -7.835], [-0.002, 0.051, -5.892], [-1.967, 6.957, -5.899], [-0.004, 5.612, -5.891], [1.963, 6.954, -5.896], [0.0, 9.732, -3.931], [-1.965, 8.293, -3.931], [0.0, 4.171, -3.931], [1.965, 8.293, -3.931], [0.0, 0.049, -1.965], [-1.965, 6.951, -1.965], [0.0, 5.61, -1.965], [1.965, 6.951, -1.965], [0.0, 9.732, 0.0], [-1.965, 8.293, 0.0], [0.0, 4.171, 0.0], [1.965, 8.293, 0.0], [0.0, 0.049, 1.965], [-1.965, 6.951, 1.965], [0.0, 5.61, 1.965], [1.965, 6.951, 1.965], [0.0, 9.732, 3.931], [-1.965, 8.293, 3.931], [0.0, 4.171, 3.931], [1.965, 8.293, 3.931], [-0.002, 0.046, 5.889], [-1.964, 6.941, 5.88], [0.006, 5.602, 5.901], [1.966, 6.955, 5.909], [-0.014, 9.708, 7.828], [-0.008, 4.148, 7.857], [-1.973, 8.286, 7.824], [1.957, 8.284, 7.892], [0.013, 11.144, 9.764], [0.072, 5.606, 9.788], [-1.948, 6.922, 9.743], [1.979, 6.985, 9.878], [1.177, 2.178, 11.811], [0.468, 10.011, 11.882], [0.524, 4.524, 11.959], [1.095, 7.631, 12.113], [2.575, 4.584, 13.476], [-1.327, 4.573, 13.497], [-3.155, 6.214, 13.548], [-1.17, 7.417, 13.702], [2.848, 7.428, 13.737], [2.691, 6.03, 15.449], [-1.249, 6.045, 15.474], [-1.241, 8.783, 15.489], [-1.246, 3.216, 15.5], [0.731, 7.403, 15.498], [0.719, 10.185, 15.524], [0.715, 4.634, 15.538], [0.736, 1.894, 15.558], [0.718, 6.021, 17.52], [0.722, 8.8, 17.529], [-3.209, 6.025, 17.545], [0.722, 3.244, 17.544], [2.69, 4.632, 17.524], [-1.249, 4.632, 17.53], [-1.241, 7.413, 17.535], [2.687, 7.408, 17.534], [0.721, 7.411, 19.537], [0.721, 10.19, 19.539], [0.721, 1.849, 19.546], [0.721, 4.634, 19.54], [-1.245, 8.802, 19.548], [2.684, 6.02, 19.548], [-1.243, 3.24, 19.549], [-1.244, 6.02, 19.552], [-1.245, 7.41, 21.558], [2.686, 4.63, 21.557], [2.687, 7.41, 21.558], [-1.244, 4.63, 21.558], [0.722, 3.24, 21.558], [0.721, 6.022, 21.556], [0.721, 8.8, 21.555], [-3.21, 6.019, 21.557], [0.722, 1.848, 23.572], [0.722, 4.629, 23.576], [0.722, 7.41, 23.572], [0.723, 10.191, 23.575], [-1.244, 3.24, 23.566], [-1.243, 6.018, 23.567], [-1.242, 8.801, 23.565], [2.687, 6.019, 23.565]]}}, {"contact_face": "(100)", "contact_strains_percent": [4.4, -1.5], "area_angstrom2": 65.6, "formula": "Al35As22Co40Ga45P24", "electron_barrier_eV": 0.78, "hole_barrier_eV": 1.02, "interface_energy_J_per_m2": 1.6, "k_mesh": [6, 2, 1], "largest_force_eV_per_angstrom": 0.117, "relaxation_settled": true, "thickest_mixed_layer_angstrom": 0.2, "contact_atoms": 75, "contact_atoms_over_3.6_angstrom_from_the_semiconductors": 43, "structure_from_the_learned_potential": {"lattice_angstrom": [[0.0, 5.561, 0.0], [-11.791, 0.0, 0.0], [4.541, 0.199, 42.065]], "species": ["Co", "Co", "Co", "Co", "Co", "Co", "Co", "Co", "Al", "Al", "Al", "Al", "Al", "Al", "Al", "Al", "Co", "Co", "Co", "Co", "Co", "Co", "Co", "Co", "P", "P", "P", "As", "Ga", "Ga", "Ga", "Al", "Ga", "Ga", "Ga", "As", "As", "As", "P", "P", "P", "Ga", "Ga", "Ga", "Ga", "Ga", "Ga", "As", "As", "As", "Ga", "P", "Ga", "P", "Ga", "P", "As", "Ga", "As", "Ga", "As", "Ga", "Ga", "P", "Ga", "P", "Ga", "P", "As", "Ga", "As", "Ga", "As", "Ga", "Ga", "P", "Ga", "P", "Ga", "P", "As", "Ga", "As", "Ga", "As", "Ga", "Ga", "P", "Ga", "P", "Ga", "P", "As", "As", "As", "Ga", "Ga", "Ga", "Ga", "Ga", "Ga", "P", "P", "P", "As", "Ga", "As", "As", "Ga", "Ga", "Ga", "Al", "Ga", "Ga", "Al", "P", "P", "P", "Co", "Co", "Co", "Co", "Co", "Co", "Co", "Co", "Al", "Al", "Al", "Al", "Al", "Al", "Al", "Al", "Co", "Co", "Co", "Co", "Co", "Co", "Co", "Co", "Al", "Al", "Al", "Al", "Al", "Al", "Al", "Al", "Co", "Co", "Co", "Co", "Co", "Co", "Co", "Co", "Al", "Al", "Al", "Al", "Al", "Al", "Al", "Al"], "cartesian_positions_angstrom": [[-4.266, 0.528, -18.247], [-4.265, 3.323, -18.247], [-7.187, 3.322, -18.248], [-7.186, 0.526, -18.247], [-1.301, 3.315, -18.222], [-10.141, 3.313, -18.22], [-1.303, 0.527, -18.214], [-10.139, 0.525, -18.212], [-2.816, 1.928, -16.898], [-5.731, 1.931, -16.897], [-8.625, 1.924, -16.885], [-2.824, 4.703, -16.845], [-8.62, 4.698, -16.839], [-11.618, 1.909, -16.815], [-11.62, 4.704, -16.808], [-5.726, 4.71, -16.81], [-1.404, 3.255, -15.395], [-10.045, 3.252, -15.392], [-9.967, 0.571, -15.367], [-1.482, 0.584, -15.362], [-4.298, 3.224, -15.334], [-4.315, 0.64, -15.326], [-7.145, 3.229, -15.314], [-7.124, 0.624, -15.292], [-2.737, 1.952, -14.153], [-8.736, 1.934, -14.133], [-5.732, 1.939, -14.117], [-11.603, 1.832, -14.092], [-11.62, 4.721, -14.084], [-2.851, 4.732, -14.038], [-8.594, 4.728, -14.005], [-5.683, 4.719, -13.955], [-2.092, 2.672, -11.84], [-9.676, 2.629, -11.816], [-5.872, 2.64, -11.793], [-3.997, 4.335, -11.818], [-11.768, 4.028, -11.756], [-7.803, 4.229, -11.73], [-1.979, 1.372, -9.854], [-9.817, 1.342, -9.841], [-5.889, 1.401, -9.785], [-0.003, 5.582, -9.884], [-3.934, 5.636, -9.762], [-7.853, 5.623, -9.752], [-9.839, 2.728, -7.879], [-1.947, 2.729, -7.874], [-5.892, 2.754, -7.82], [-0.001, 4.177, -7.889], [-3.92, 4.157, -7.85], [-7.863, 4.156, -7.836], [-7.872, 0.05, -5.881], [-9.834, 1.392, -5.907], [-3.92, 0.047, -5.886], [-5.894, 1.378, -5.892], [0.001, 0.035, -5.899], [-1.959, 1.39, -5.907], [-7.861, 4.171, -3.931], [-9.826, 2.732, -3.931], [-3.93, 4.171, -3.931], [-5.896, 2.732, -3.931], [0.0, 4.171, -3.931], [-1.965, 2.732, -3.931], [-7.861, 0.049, -1.965], [-9.826, 1.39, -1.965], [-3.93, 0.049, -1.965], [-5.896, 1.39, -1.965], [0.0, 0.049, -1.965], [-1.965, 1.39, -1.965], [-7.861, 4.171, 0.0], [-9.826, 2.732, 0.0], [-3.93, 4.171, 0.0], [-5.896, 2.732, 0.0], [0.0, 4.171, 0.0], [-1.965, 2.732, 0.0], [-7.861, 0.049, 1.965], [-9.826, 1.39, 1.965], [-3.93, 0.049, 1.965], [-5.896, 1.39, 1.965], [0.0, 0.049, 1.965], [-1.965, 1.39, 1.965], [-7.861, 4.171, 3.931], [-9.826, 2.732, 3.931], [-3.93, 4.171, 3.931], [-5.896, 2.732, 3.931], [0.0, 4.171, 3.931], [-1.965, 2.732, 3.931], [-7.857, 0.047, 5.878], [-9.832, 1.378, 5.895], [-3.932, 0.04, 5.895], [-5.894, 1.386, 5.901], [-0.011, 0.04, 5.888], [-1.969, 1.385, 5.908], [-7.863, 4.156, 7.835], [-0.012, 4.16, 7.864], [-3.927, 4.161, 7.879], [-9.832, 2.755, 7.823], [-5.887, 2.721, 7.865], [-1.979, 2.716, 7.876], [-7.894, 5.637, 9.737], [-11.771, 5.66, 9.761], [-3.934, 5.526, 9.884], [-9.833, 1.449, 9.814], [-5.904, 1.316, 9.819], [-1.961, 1.358, 9.868], [-7.88, 4.276, 11.726], [-6.114, 2.603, 11.765], [-11.732, 4.421, 11.843], [-3.956, 3.924, 11.832], [-1.758, 2.681, 11.833], [-9.845, 2.734, 11.831], [-7.116, 4.884, 13.997], [-10.082, 4.934, 14.003], [-4.124, 4.944, 14.05], [-1.142, 4.909, 14.049], [-4.139, 2.171, 14.101], [-6.848, 2.081, 14.12], [-10.013, 2.084, 14.153], [-1.324, 2.12, 14.172], [-8.506, 0.837, 15.244], [-11.534, 0.853, 15.311], [-8.603, 3.435, 15.327], [-11.469, 3.421, 15.354], [-2.61, 0.758, 15.374], [-5.65, 0.732, 15.4], [-5.682, 3.48, 15.42], [-2.574, 3.482, 15.429], [-10.019, 4.907, 16.797], [-7.119, 4.902, 16.838], [-4.127, 4.892, 16.848], [-4.131, 2.123, 16.849], [-1.15, 4.907, 16.854], [-10.014, 2.117, 16.874], [-7.101, 2.121, 16.882], [-1.171, 2.125, 16.905], [-11.482, 0.729, 18.235], [-8.558, 0.726, 18.239], [-5.611, 0.724, 18.234], [-5.614, 3.515, 18.238], [-2.658, 0.727, 18.238], [-8.558, 3.518, 18.245], [-11.483, 3.518, 18.245], [-2.655, 3.517, 18.245], [-7.08, 2.122, 19.646], [-4.138, 2.122, 19.634], [-1.179, 2.123, 19.641], [-10.02, 2.123, 19.647], [-7.079, 4.902, 19.643], [-4.138, 4.902, 19.638], [-1.179, 4.904, 19.636], [-10.02, 4.903, 19.64], [-5.608, 0.731, 21.04], [-2.66, 0.731, 21.028], [-11.494, 0.73, 21.033], [-8.547, 0.73, 21.046], [-5.609, 3.511, 21.04], [-2.66, 3.514, 21.029], [-11.494, 3.515, 21.034], [-8.547, 3.513, 21.045], [-7.076, 2.12, 22.449], [-4.134, 2.122, 22.428], [-1.184, 2.124, 22.411], [-10.023, 2.123, 22.43], [-7.075, 4.902, 22.449], [-4.136, 4.902, 22.432], [-1.184, 4.904, 22.418], [-10.021, 4.903, 22.435]]}, "structure_relaxed_in_r2scan": {"lattice_angstrom": [[0.0, 5.561, 0.0], [-11.791, 0.0, 0.0], [4.519, 0.196, 42.018]], "species": ["Co", "Co", "Co", "Co", "Co", "Co", "Co", "Co", "Al", "Al", "Al", "Al", "Al", "Al", "Al", "Al", "Co", "Co", "Co", "Co", "Co", "Co", "Co", "Co", "P", "P", "P", "As", "Ga", "Ga", "Ga", "Al", "Ga", "Ga", "Ga", "As", "As", "As", "P", "P", "P", "Ga", "Ga", "Ga", "Ga", "Ga", "Ga", "As", "As", "As", "Ga", "P", "Ga", "P", "Ga", "P", "As", "Ga", "As", "Ga", "As", "Ga", "Ga", "P", "Ga", "P", "Ga", "P", "As", "Ga", "As", "Ga", "As", "Ga", "Ga", "P", "Ga", "P", "Ga", "P", "As", "Ga", "As", "Ga", "As", "Ga", "Ga", "P", "Ga", "P", "Ga", "P", "As", "As", "As", "Ga", "Ga", "Ga", "Ga", "Ga", "Ga", "P", "P", "P", "As", "Ga", "As", "As", "Ga", "Ga", "Ga", "Al", "Ga", "Ga", "Al", "P", "P", "P", "Co", "Co", "Co", "Co", "Co", "Co", "Co", "Co", "Al", "Al", "Al", "Al", "Al", "Al", "Al", "Al", "Co", "Co", "Co", "Co", "Co", "Co", "Co", "Co", "Al", "Al", "Al", "Al", "Al", "Al", "Al", "Al", "Co", "Co", "Co", "Co", "Co", "Co", "Co", "Co", "Al", "Al", "Al", "Al", "Al", "Al", "Al", "Al"], "cartesian_positions_angstrom": [[-4.258, 0.532, -18.221], [-4.258, 3.32, -18.22], [-7.179, 3.32, -18.22], [-7.178, 0.528, -18.216], [-1.29, 3.316, -18.198], [-10.131, 3.315, -18.194], [-1.294, 0.527, -18.19], [-10.127, 0.524, -18.183], [-2.795, 1.929, -16.888], [-5.724, 1.931, -16.888], [-8.622, 1.925, -16.864], [-2.809, 4.7, -16.84], [-8.613, 4.693, -16.824], [-11.608, 1.915, -16.805], [-11.612, 4.701, -16.788], [-5.715, 4.708, -16.81], [-1.404, 3.258, -15.378], [-10.023, 3.254, -15.376], [-9.961, 0.563, -15.361], [-1.474, 0.582, -15.352], [-4.289, 3.209, -15.33], [-4.312, 0.659, -15.328], [-7.133, 3.224, -15.296], [-7.097, 0.63, -15.288], [-2.738, 1.958, -14.165], [-8.728, 1.933, -14.13], [-5.72, 1.953, -14.126], [-11.589, 1.825, -14.099], [-11.61, 4.717, -14.097], [-2.848, 4.733, -14.075], [-8.576, 4.739, -14.007], [-5.655, 4.728, -14.012], [-2.095, 2.65, -11.859], [-9.736, 2.581, -11.816], [-5.902, 2.657, -11.814], [-4.004, 4.337, -11.846], [-11.786, 4.038, -11.755], [-7.878, 4.188, -11.715], [-1.983, 1.384, -9.839], [-9.84, 1.34, -9.807], [-5.905, 1.41, -9.797], [-0.019, 5.588, -9.891], [-3.942, 5.648, -9.796], [-7.87, 5.628, -9.782], [-9.843, 2.736, -7.878], [-1.962, 2.734, -7.874], [-5.9, 2.748, -7.835], [-0.012, 4.182, -7.886], [-3.932, 4.17, -7.863], [-7.865, 4.166, -7.845], [-7.872, 0.051, -5.892], [-9.834, 1.396, -5.898], [-3.926, 0.047, -5.899], [-5.896, 1.383, -5.888], [-0.002, 0.042, -5.907], [-1.964, 1.392, -5.899], [-7.861, 4.171, -3.931], [-9.826, 2.732, -3.931], [-3.93, 4.171, -3.931], [-5.896, 2.732, -3.931], [0.0, 4.171, -3.931], [-1.965, 2.732, -3.931], [-7.861, 0.049, -1.965], [-9.826, 1.39, -1.965], [-3.93, 0.049, -1.965], [-5.896, 1.39, -1.965], [0.0, 0.049, -1.965], [-1.965, 1.39, -1.965], [-7.861, 4.171, 0.0], [-9.826, 2.732, 0.0], [-3.93, 4.171, 0.0], [-5.896, 2.732, 0.0], [0.0, 4.171, 0.0], [-1.965, 2.732, 0.0], [-7.861, 0.049, 1.965], [-9.826, 1.39, 1.965], [-3.93, 0.049, 1.965], [-5.896, 1.39, 1.965], [0.0, 0.049, 1.965], [-1.965, 1.39, 1.965], [-7.861, 4.171, 3.931], [-9.826, 2.732, 3.931], [-3.93, 4.171, 3.931], [-5.896, 2.732, 3.931], [0.0, 4.171, 3.931], [-1.965, 2.732, 3.931], [-7.85, 0.052, 5.891], [-9.823, 1.388, 5.895], [-3.925, 0.05, 5.899], [-5.888, 1.398, 5.898], [0.001, 0.045, 5.9], [-1.958, 1.395, 5.903], [-7.851, 4.175, 7.849], [0.012, 4.181, 7.874], [-3.908, 4.18, 7.868], [-9.814, 2.754, 7.848], [-5.872, 2.738, 7.878], [-1.957, 2.737, 7.879], [-7.852, 5.643, 9.785], [-11.749, 5.678, 9.798], [-3.89, 5.569, 9.87], [-9.799, 1.456, 9.833], [-5.861, 1.332, 9.803], [-1.928, 1.4, 9.857], [-7.774, 4.212, 11.721], [-5.982, 2.554, 11.808], [-11.697, 4.44, 11.885], [-3.902, 3.996, 11.776], [-1.741, 2.698, 11.854], [-9.8, 2.74, 11.872], [-7.135, 4.889, 13.998], [-10.12, 4.962, 14.09], [-4.152, 4.907, 14.055], [-1.155, 4.915, 14.083], [-4.212, 2.12, 14.14], [-6.888, 2.062, 14.158], [-10.035, 2.068, 14.193], [-1.327, 2.122, 14.198], [-8.508, 0.836, 15.264], [-11.586, 0.88, 15.322], [-8.639, 3.429, 15.32], [-11.481, 3.404, 15.356], [-2.64, 0.75, 15.364], [-5.681, 0.7, 15.432], [-5.744, 3.476, 15.421], [-2.578, 3.474, 15.402], [-10.04, 4.903, 16.814], [-7.141, 4.889, 16.844], [-4.142, 4.877, 16.824], [-4.152, 2.121, 16.846], [-1.175, 4.901, 16.851], [-10.029, 2.109, 16.869], [-7.113, 2.117, 16.88], [-1.208, 2.126, 16.899], [-11.506, 0.732, 18.212], [-8.571, 0.725, 18.22], [-5.623, 0.715, 18.222], [-5.632, 3.512, 18.225], [-2.68, 0.72, 18.221], [-8.576, 3.511, 18.234], [-11.5, 3.511, 18.228], [-2.675, 3.515, 18.227], [-7.089, 2.117, 19.631], [-4.153, 2.118, 19.618], [-1.2, 2.12, 19.625], [-10.036, 2.119, 19.632], [-7.094, 4.898, 19.63], [-4.152, 4.897, 19.621], [-1.194, 4.9, 19.62], [-10.038, 4.901, 19.625], [-5.621, 0.727, 21.026], [-2.677, 0.727, 21.012], [-11.51, 0.729, 21.011], [-8.559, 0.727, 21.025], [-5.622, 3.508, 21.024], [-2.676, 3.511, 21.012], [-11.51, 3.511, 21.015], [-8.561, 3.509, 21.026], [-7.087, 2.117, 22.432], [-4.15, 2.118, 22.41], [-1.199, 2.12, 22.39], [-10.032, 2.12, 22.408], [-7.088, 4.899, 22.431], [-4.149, 4.899, 22.413], [-1.197, 4.901, 22.397], [-10.034, 4.9, 22.413]]}}, {"contact_face": "(110)", "contact_strains_percent": [-1.5, -1.6], "area_angstrom2": 65.6, "formula": "Al42As21Co43Ga45P23", "electron_barrier_eV": 1.06, "hole_barrier_eV": 0.75, "interface_energy_J_per_m2": 1.6, "rough_electron_barriers_at_the_semiconductors_upper_and_lower_faces_from_the_field_in_its_middle_eV": [0.86, 1.26], "k_mesh": [4, 4, 1], "largest_force_eV_per_angstrom": 0.075, "relaxation_settled": true, "thickest_mixed_layer_angstrom": 0.1, "contact_atoms": 85, "contact_atoms_over_3.6_angstrom_from_the_semiconductors": 60, "structure_from_the_learned_potential": {"lattice_angstrom": [[3.93, 5.561, 0.0], [-7.861, 5.561, 0.0], [3.298, -1.905, 43.586]], "species": ["Al", "Al", "Al", "Al", "Al", "Al", "Co", "Co", "Co", "Co", "Co", "Co", "Al", "Co", "Co", "Al", "Co", "Co", "Co", "Al", "Co", "Al", "Al", "Al", "P", "P", "Co", "Ga", "Ga", "Ga", "As", "Ga", "Ga", "Ga", "As", "As", "P", "P", "Ga", "P", "Ga", "Ga", "Ga", "Ga", "Ga", "As", "As", "As", "Ga", "P", "Ga", "P", "Ga", "P", "As", "Ga", "As", "Ga", "As", "Ga", "Ga", "P", "Ga", "P", "Ga", "P", "As", "Ga", "As", "Ga", "As", "Ga", "Ga", "P", "Ga", "P", "Ga", "P", "As", "Ga", "As", "Ga", "As", "Ga", "Ga", "P", "Ga", "P", "Ga", "P", "As", "As", "As", "Ga", "Ga", "Ga", "Ga", "Ga", "Ga", "P", "P", "P", "As", "As", "Ga", "As", "Ga", "Ga", "Ga", "Ga", "P", "Ga", "P", "P", "Al", "Co", "Co", "Co", "Al", "Co", "Al", "Al", "Co", "Al", "Al", "Co", "Co", "Co", "Co", "Co", "Co", "Al", "Al", "Al", "Co", "Al", "Al", "Al", "Al", "Al", "Al", "Al", "Al", "Al", "Co", "Co", "Co", "Co", "Co", "Co", "Al", "Al", "Al", "Al", "Al", "Al", "Co", "Co", "Co", "Co", "Co", "Co", "Al", "Al", "Al", "Al", "Al", "Al", "Co", "Co", "Co", "Co", "Co", "Co"], "cartesian_positions_angstrom": [[-1.001, 2.997, -17.776], [0.308, 7.636, -17.761], [1.609, 3.922, -17.764], [-3.614, 10.404, -17.757], [-2.312, 6.706, -17.738], [-4.919, 5.774, -17.729], [2.268, 6.23, -17.8], [0.973, 1.604, -17.798], [-4.268, 8.098, -17.75], [-0.35, 5.309, -17.746], [-1.654, 9.03, -17.736], [-2.961, 4.394, -17.737], [-0.357, 1.086, -15.854], [-2.268, 2.558, -15.797], [-1.027, 7.163, -15.767], [-5.546, 7.642, -15.775], [2.892, 4.381, -15.759], [0.262, 3.453, -15.744], [-6.225, 5.318, -15.72], [0.946, 5.84, -15.728], [-3.571, 6.245, -15.66], [-4.252, 3.896, -15.665], [-2.963, 8.607, -15.654], [-1.641, 4.846, -15.615], [-1.044, 2.503, -14.022], [-2.182, 6.896, -13.964], [0.988, 1.663, -13.915], [1.522, 4.034, -13.796], [-3.755, 10.587, -13.746], [-4.905, 5.864, -13.647], [-4.072, 4.196, -11.955], [-2.024, 8.151, -11.834], [-1.832, 3.128, -11.846], [-6.096, 7.928, -11.756], [0.217, 4.417, -11.707], [-4.063, 9.474, -11.637], [2.059, 7.126, -9.932], [-1.988, 6.879, -9.832], [-3.961, 5.489, -9.86], [-5.915, 6.826, -9.719], [-3.972, 11.128, -9.823], [0.116, 5.789, -9.78], [-1.995, 8.272, -7.885], [-1.901, 2.794, -7.887], [-5.916, 8.273, -7.83], [0.054, 4.243, -7.871], [-3.965, 9.71, -7.846], [-3.933, 4.12, -7.865], [-3.931, 5.59, -5.909], [-1.972, 6.945, -5.903], [-0.01, 0.04, -5.89], [-5.901, 6.93, -5.878], [0.018, 5.63, -5.884], [1.985, 6.98, -5.921], [-3.93, 4.171, -3.931], [-1.965, 8.293, -3.931], [-3.93, 9.732, -3.931], [-5.896, 8.293, -3.931], [0.0, 4.171, -3.931], [-1.965, 2.732, -3.931], [-3.93, 5.61, -1.965], [-1.965, 6.951, -1.965], [0.0, 0.049, -1.965], [-5.896, 6.951, -1.965], [0.0, 5.61, -1.965], [1.965, 6.951, -1.965], [-3.93, 4.171, 0.0], [-1.965, 8.293, 0.0], [-3.93, 9.732, 0.0], [-5.896, 8.293, 0.0], [0.0, 4.171, 0.0], [-1.965, 2.732, 0.0], [-3.93, 5.61, 1.965], [-1.965, 6.951, 1.965], [0.0, 0.049, 1.965], [-5.896, 6.951, 1.965], [0.0, 5.61, 1.965], [1.965, 6.951, 1.965], [-3.93, 4.171, 3.931], [-1.965, 8.293, 3.931], [-3.93, 9.732, 3.931], [-5.896, 8.293, 3.931], [0.0, 4.171, 3.931], [-1.965, 2.732, 3.931], [-3.933, 5.611, 5.885], [-1.966, 6.948, 5.898], [-0.001, 0.039, 5.898], [-5.9, 6.951, 5.911], [-0.006, 5.599, 5.892], [1.96, 6.938, 5.894], [-3.928, 4.172, 7.847], [-0.016, 4.152, 7.858], [-3.931, 9.718, 7.873], [-1.958, 8.297, 7.854], [-1.979, 2.718, 7.85], [-5.902, 8.29, 7.884], [-3.919, 5.627, 9.786], [-0.028, 5.585, 9.812], [-3.936, 11.158, 9.825], [1.943, 6.9, 9.807], [-1.966, 6.975, 9.838], [-5.895, 6.937, 9.866], [-3.91, 4.174, 11.731], [-0.005, 4.065, 11.734], [-1.998, 2.691, 11.731], [-3.968, 9.764, 11.832], [-1.972, 8.355, 11.79], [-5.884, 8.237, 11.872], [-3.661, 5.589, 13.641], [-0.159, 5.238, 13.791], [-1.824, 7.098, 13.763], [3.739, 5.59, 13.81], [1.674, 7.074, 13.858], [-5.737, 6.888, 13.891], [1.649, 3.037, 15.674], [-2.921, 3.383, 15.702], [-4.317, 7.049, 15.737], [2.32, 5.347, 15.758], [-3.616, 9.406, 15.77], [-6.835, 6.186, 15.764], [-4.936, 4.687, 15.79], [-0.877, 2.12, 15.797], [-1.724, 8.004, 15.789], [-2.241, 5.66, 15.854], [0.28, 6.69, 15.907], [-0.256, 4.37, 15.941], [-4.911, 8.98, 17.798], [-3.606, 5.248, 17.811], [-2.297, 9.887, 17.808], [0.363, 2.495, 17.83], [1.659, 7.126, 17.833], [-5.561, 6.654, 17.778], [3.615, 5.741, 17.782], [-0.323, 8.5, 17.781], [-0.989, 6.189, 17.877], [-2.962, 7.567, 17.783], [-1.637, 3.86, 17.811], [1.013, 4.818, 17.834], [-4.912, 4.792, 19.807], [-0.966, 2.024, 19.819], [-3.599, 9.432, 19.804], [-2.293, 5.722, 19.825], [0.338, 6.66, 19.829], [1.648, 2.948, 19.815], [-1.636, 8.041, 19.815], [2.307, 5.269, 19.823], [-4.255, 7.113, 19.804], [-2.942, 3.41, 19.818], [-0.318, 4.341, 19.837], [-6.868, 6.188, 19.809], [-0.322, 8.506, 21.818], [3.611, 5.728, 21.819], [-2.943, 7.58, 21.812], [-1.63, 3.872, 21.826], [0.991, 4.801, 21.828], [-5.564, 6.653, 21.812], [-0.975, 6.19, 21.827], [-4.907, 8.971, 21.818], [-3.598, 5.262, 21.816], [1.648, 7.118, 21.828], [0.336, 2.484, 21.827], [-2.289, 9.896, 21.813], [0.337, 6.657, 23.836], [-3.606, 9.429, 23.819], [-2.28, 5.726, 23.822], [-0.974, 2.024, 23.842], [1.642, 2.946, 23.834], [-4.908, 4.795, 23.811], [-0.318, 4.339, 23.834], [-4.253, 7.114, 23.811], [-2.938, 3.41, 23.822], [2.298, 5.266, 23.827], [-6.875, 6.189, 23.814], [-1.632, 8.041, 23.814]]}, "structure_relaxed_in_r2scan": {"lattice_angstrom": [[3.93, 5.561, 0.0], [-7.861, 5.561, 0.0], [3.299, -1.899, 43.591]], "species": ["Al", "Al", "Al", "Al", "Al", "Al", "Co", "Co", "Co", "Co", "Co", "Co", "Al", "Co", "Co", "Al", "Co", "Co", "Co", "Al", "Co", "Al", "Al", "Al", "P", "P", "Co", "Ga", "Ga", "Ga", "As", "Ga", "Ga", "Ga", "As", "As", "P", "P", "Ga", "P", "Ga", "Ga", "Ga", "Ga", "Ga", "As", "As", "As", "Ga", "P", "Ga", "P", "Ga", "P", "As", "Ga", "As", "Ga", "As", "Ga", "Ga", "P", "Ga", "P", "Ga", "P", "As", "Ga", "As", "Ga", "As", "Ga", "Ga", "P", "Ga", "P", "Ga", "P", "As", "Ga", "As", "Ga", "As", "Ga", "Ga", "P", "Ga", "P", "Ga", "P", "As", "As", "As", "Ga", "Ga", "Ga", "Ga", "Ga", "Ga", "P", "P", "P", "As", "As", "Ga", "As", "Ga", "Ga", "Ga", "Ga", "P", "Ga", "P", "P", "Al", "Co", "Co", "Co", "Al", "Co", "Al", "Al", "Co", "Al", "Al", "Co", "Co", "Co", "Co", "Co", "Co", "Al", "Al", "Al", "Co", "Al", "Al", "Al", "Al", "Al", "Al", "Al", "Al", "Al", "Co", "Co", "Co", "Co", "Co", "Co", "Al", "Al", "Al", "Al", "Al", "Al", "Co", "Co", "Co", "Co", "Co", "Co", "Al", "Al", "Al", "Al", "Al", "Al", "Co", "Co", "Co", "Co", "Co", "Co"], "cartesian_positions_angstrom": [[-1.006, 2.988, -17.776], [0.307, 7.628, -17.747], [1.606, 3.915, -17.754], [-3.613, 10.397, -17.748], [-2.316, 6.699, -17.726], [-4.919, 5.768, -17.709], [2.269, 6.222, -17.795], [0.972, 1.596, -17.786], [-4.275, 8.092, -17.736], [-0.353, 5.302, -17.745], [-1.655, 9.022, -17.725], [-2.963, 4.385, -17.726], [-0.346, 1.082, -15.844], [-2.27, 2.56, -15.796], [-1.033, 7.149, -15.761], [-5.558, 7.631, -15.736], [2.885, 4.373, -15.763], [0.248, 3.45, -15.761], [-6.219, 5.297, -15.714], [0.949, 5.839, -15.73], [-3.562, 6.234, -15.642], [-4.258, 3.881, -15.638], [-2.972, 8.589, -15.648], [-1.638, 4.841, -15.601], [-1.085, 2.454, -14.017], [-2.176, 6.854, -13.962], [0.951, 1.66, -13.885], [1.478, 4.021, -13.822], [-3.796, 10.587, -13.756], [-4.937, 5.881, -13.646], [-4.067, 4.22, -11.949], [-2.003, 8.149, -11.828], [-1.833, 3.12, -11.851], [-6.064, 7.942, -11.762], [0.229, 4.411, -11.71], [-4.038, 9.48, -11.636], [2.055, 7.138, -9.914], [-1.981, 6.888, -9.822], [-3.96, 5.512, -9.85], [-5.913, 6.843, -9.713], [-3.971, 11.142, -9.829], [0.117, 5.8, -9.779], [-1.994, 8.278, -7.882], [-1.899, 2.794, -7.881], [-5.909, 8.278, -7.828], [0.057, 4.247, -7.875], [-3.961, 9.723, -7.846], [-3.93, 4.128, -7.861], [-3.932, 5.596, -5.911], [-1.97, 6.95, -5.9], [-0.006, 0.044, -5.892], [-5.899, 6.938, -5.875], [0.019, 5.633, -5.891], [1.988, 6.982, -5.91], [-3.93, 4.171, -3.931], [-1.965, 8.293, -3.931], [-3.93, 9.732, -3.931], [-5.896, 8.293, -3.931], [0.0, 4.171, -3.931], [-1.965, 2.732, -3.931], [-3.93, 5.61, -1.965], [-1.965, 6.951, -1.965], [0.0, 0.049, -1.965], [-5.896, 6.951, -1.965], [0.0, 5.61, -1.965], [1.965, 6.951, -1.965], [-3.93, 4.171, 0.0], [-1.965, 8.293, 0.0], [-3.93, 9.732, 0.0], [-5.896, 8.293, 0.0], [0.0, 4.171, 0.0], [-1.965, 2.732, 0.0], [-3.93, 5.61, 1.965], [-1.965, 6.951, 1.965], [0.0, 0.049, 1.965], [-5.896, 6.951, 1.965], [0.0, 5.61, 1.965], [1.965, 6.951, 1.965], [-3.93, 4.171, 3.931], [-1.965, 8.293, 3.931], [-3.93, 9.732, 3.931], [-5.896, 8.293, 3.931], [0.0, 4.171, 3.931], [-1.965, 2.732, 3.931], [-3.934, 5.614, 5.884], [-1.964, 6.952, 5.892], [-0.001, 0.041, 5.9], [-5.9, 6.956, 5.909], [-0.006, 5.602, 5.89], [1.961, 6.943, 5.89], [-3.927, 4.18, 7.843], [-0.014, 4.162, 7.853], [-3.93, 9.727, 7.871], [-1.958, 8.298, 7.847], [-1.978, 2.723, 7.845], [-5.903, 8.291, 7.887], [-3.92, 5.641, 9.783], [-0.029, 5.596, 9.81], [-3.934, 11.168, 9.829], [1.944, 6.912, 9.793], [-1.965, 6.989, 9.823], [-5.894, 6.95, 9.862], [-3.908, 4.192, 11.718], [-0.001, 4.073, 11.719], [-2.002, 2.697, 11.72], [-3.975, 9.78, 11.838], [-1.969, 8.367, 11.778], [-5.885, 8.24, 11.886], [-3.669, 5.654, 13.611], [-0.152, 5.263, 13.778], [-1.789, 7.083, 13.718], [3.701, 5.609, 13.829], [1.672, 7.167, 13.859], [-5.721, 6.9, 13.902], [1.649, 3.018, 15.67], [-2.901, 3.372, 15.702], [-4.316, 7.013, 15.774], [2.314, 5.326, 15.781], [-3.616, 9.379, 15.766], [-6.826, 6.159, 15.735], [-4.926, 4.664, 15.772], [-0.87, 2.105, 15.807], [-1.732, 7.982, 15.774], [-2.238, 5.656, 15.853], [0.278, 6.683, 15.915], [-0.247, 4.37, 15.929], [-4.919, 8.976, 17.791], [-3.609, 5.233, 17.804], [-2.294, 9.875, 17.796], [0.361, 2.496, 17.829], [1.663, 7.123, 17.821], [-5.571, 6.646, 17.772], [3.624, 5.735, 17.771], [-0.329, 8.492, 17.767], [-0.993, 6.186, 17.879], [-2.965, 7.56, 17.779], [-1.628, 3.858, 17.801], [1.008, 4.815, 17.836], [-4.916, 4.788, 19.804], [-0.965, 2.022, 19.816], [-3.602, 9.428, 19.796], [-2.295, 5.72, 19.825], [0.338, 6.657, 19.827], [1.646, 2.946, 19.814], [-1.638, 8.039, 19.812], [2.307, 5.267, 19.824], [-4.258, 7.107, 19.801], [-2.944, 3.407, 19.811], [-0.322, 4.338, 19.837], [-6.869, 6.184, 19.804], [-0.323, 8.505, 21.821], [3.61, 5.726, 21.822], [-2.943, 7.578, 21.814], [-1.631, 3.871, 21.829], [0.989, 4.799, 21.831], [-5.566, 6.65, 21.814], [-0.975, 6.189, 21.831], [-4.908, 8.968, 21.82], [-3.6, 5.261, 21.818], [1.647, 7.117, 21.832], [0.334, 2.482, 21.832], [-2.293, 9.894, 21.815], [0.337, 6.656, 23.85], [-3.605, 9.427, 23.83], [-2.281, 5.725, 23.835], [-0.976, 2.024, 23.856], [1.639, 2.945, 23.845], [-4.908, 4.793, 23.819], [-0.32, 4.339, 23.844], [-4.255, 7.112, 23.814], [-2.937, 3.41, 23.828], [2.297, 5.264, 23.835], [-6.877, 6.186, 23.819], [-1.633, 8.039, 23.818]]}}], "notes_on_the_results": {"notes": ["the search could add or remove atoms at the chemical potentials given, as if from a reservoir, and the interface energy includes what that gained; had the two crystals been their only source, with pure elements left over or the alloy's proportions shifted, the same cells would give 1.71 J/m², or less if those elements reacted in turn"]}, "run_times": ["structure search with the learned potential PET-MAD, 3 runs (117 to 174 atoms): 452 to 764 s each on 16 vCPUs (AMD EPYC, Intel Xeon).", "r²SCAN relaxation in our DFT code, 3 runs (117 to 174 atoms): 119 to 291 s each on 16 vCPUs (Intel Xeon).", "r²SCAN single point in our DFT code (117 atoms): 330 s on 16 vCPUs (AMD EPYC).", "r²SCAN single point in our DFT code, 2 runs (166 to 174 atoms): 204 to 548 s each on 16 vCPUs (AMD EPYC, Intel Xeon)."]}